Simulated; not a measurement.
{"formula": "ScTi5", "space_group": "P-62m", "property": "magnetic moments under pressure", "method": {"name": "r²SCAN, from cells of slightly less and more volume with the shape and atoms relaxed, at 0 K", "program": "dft", "known_error": "In our tests of r²SCAN on three strongly magnetic metals, the net moment's fall with pressure was within 12% of the measured one in two of them, but three times too small in YFe₂, and in 29 crystals whose d ln m/d ln V was 1 or more, another meta-GGA found no magnetic order in half, and typically differed by a factor of two in the rest."}, "caution": "The crystal's structure or ground state is in some doubt; see the notes after the results.", "structure": {"cell": {"a": 5.202, "c": 4.684}, "sites": [["Sc", "1a", 0, 0, 0], ["Ti", "2c", "1/3", "2/3", 0], ["Ti", "3g", 0.3516, 0, 0.5]], "relaxed_in": "r²SCAN", "starting_structure": "a calculated one from the Open Quantum Materials Database"}, "values": {"log_moment_slope_with_log_volume": null, "hydrostatic_bulk_modulus_GPa": 89.3}, "ground_state": {"method": "r²SCAN", "program": "dft", "energy_above_hull_meV_per_atom": 49, "magnetic_order": "antiferromagnetic", "kind_of_order_is_decided_in_this_method": false}, "notes_on_the_results": {"notes": ["With 2% less and more volume (steps of 0.02 in ln V), and the shape and atoms relaxed, in the same magnetic order, the pressure changes by +1.85 and −1.72 GPa, which is a bulk modulus of 89.3 GPa. Each 1% of volume changes a by 0.32% and c by 0.36%.", "The moments are lost when squeezed, so no slope is given. From the squeezed cell to the stretched one, the integral of the spin density's size is 0.000, 0.251 and 0.358 μB per atom.", "The remaining notes are on the crystal's structure and ground state.", "The magnetic order is undecided, since the lowest states are too close to rank with confidence. DFT often gives a metal weak moments that the real one lacks, so this one's may not be real."]}, "run_times": {"this_property": ["r²SCAN relaxation in a fixed cell, 6 runs (6 atoms, 1,100 k-points, spin-polarised): from 19 s (1 step) to 50 s (3 steps) on 16 vCPUs (AMD EPYC), summing to 3.7 min."]}}